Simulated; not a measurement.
{"material": "Nb₃Rh on diamond(111)", "family": "contacts to diamond", "design": {"semiconductor": "diamond", "face": "(111)", "contact": "Nb3Rh", "termination": null}, "name": "Nb₃Rh on diamond(111)", "semiconductor": "diamond", "semiconductor_face": "(111)", "contact": "Nb3Rh", "contact_structure": "relaxed from COD 1538197", "contact_space_group": "Pm-3n", "spin": "none, so any magnetic order is left out", "terminating_element": null, "segregated_element": null, "method": "Periodic cells of alternating semiconductor and contact, each with two interfaces and its own orientation of the contact, which takes the strain. The learned potential PET-MAD chose each cell's endings and arrangement. Our DFT code then relaxed all but the semiconductor's middle in r²SCAN (PAW, 480 eV). A barrier joins r²SCAN's Fermi level to the bulk's HSE06 band edges through the electrostatic potential in that middle, with spin–orbit coupling in the valence edge. It and the interface energy are means of the cell's two interfaces. The interface energy is against the bulk semiconductor and the strained contact, whose strain energy is the learned potential's, at the chemical potentials given, which are in the middle of any range that is left free, and against the pure element for any added atoms. That with no reservoir has each cell at the potentials that favour it least, of those that the two crystals allow. A relaxation has settled once its forces are under 0.12 eV/Å and the next step promises under 0.03 eV, or once they are under 0.35 eV/Å and two steps have gained under 0.03 eV.", "check_against_measurements": {"summary": "This method failed its comparison with measurements on such contacts. Against published hole barriers of 38 contacts on bare or terminated diamond, it was 0.62 eV off (root mean square), and 0.31 eV too high on average. The difference between two contacts or terminations was 0.66 eV off, which ties with the 0.67 eV of predicting none. Compounds and interface energies are unchecked. That comparison came before terminated faces were made to keep their order, and a rerun of most of those cases was no better. The calculated gap is 5.30 eV, against a measured 5.47 (as quoted by Baumann and Nemanich, Journal of Applied Physics 83, 2072, 1998). So these values are this method's, and aren't known to be a real contact's.", "properties": {}}, "notes": ["every interface is clean and at 0 K; the search lets the outer 3 to 4 Å of each crystal mix, which for a reactive metal can take up most or all of the contact, as that may be only 11 Å thick", "the search is short and can miss the lowest arrangement, and the barriers have no image lowering or band bending", "the k-mesh is shifted to leave out the zone's centre, so states at a band's very edge aren't sampled; a negative barrier means that the Fermi level lies in the band, and its size is rough", "VASP supplied the band edges' small steps from the k-mesh to the true extrema, and the spin–orbit shift"], "electron_barrier_eV": 4.05, "hole_barrier_eV": 1.25, "hse06_band_gap_eV": 5.3, "interface_energy_J_per_m2": 3.5, "interface_energy_with_no_reservoir_J_per_m2": 3.57, "values_are": "means over the cells", "cells_without_a_result": 0, "barrier_standard_error_eV": 0.1, "barrier_standard_error_is": "from the 0.14 eV by which such a contact's cells usually scatter", "chemical_potentials_against_the_elements_eV": {"C": 0.0, "Nb": -0.21, "Rh": -0.63}, "cells": [{"contact_face": "(111)", "contact_strains_percent": [3.8, 3.8], "area_angstrom2": 49.4, "formula": "C164Nb27Rh10", "electron_barrier_eV": 3.99, "hole_barrier_eV": 1.3, "interface_energy_J_per_m2": 3.45, "k_mesh": [4, 4, 1], "largest_force_eV_per_angstrom": 0.263, "relaxation_settled": true, "thickest_mixed_layer_angstrom": 0.0, "contact_atoms": 37, "contact_atoms_over_3.6_angstrom_from_the_semiconductors": 21, "structure_from_the_learned_potential": {"lattice_angstrom": [[7.553, 0.0, 0.0], [-3.777, 6.541, 0.0], [1.941, 1.114, 32.31]], "species": ["Rh", "Nb", "Nb", "Nb", "Rh", "Nb", "Nb", "Nb", "Rh", "C", "C", "C", "C", "C", "C", "C", "C", "C", "C", "C", "C", "C", "C", "C", "C", "C", "C", "C", "C", "C", "C", "C", "C", "C", "C", "C", "C", "C", "C", "C", "C", "C", "C", "C", "C", "C", "C", "C", "C", "C", "C", "C", "C", "C", "C", "C", "C", "C", "C", "C", "C", "C", "C", "C", "C", "C", "C", "C", "C", "C", "C", "C", "C", "C", "C", "C", "C", "C", "C", "C", "C", "C", "C", "C", "C", "C", "C", "C", "C", "C", "C", "C", "C", "C", "C", "C", "C", "C", "C", "C", "C", "C", "C", "C", "C", "C", "C", "C", "C", "C", "C", "C", "C", "C", "C", "C", "C", "C", "C", "C", "C", "C", "C", "C", "C", "C", "C", "C", "C", "C", "C", "C", "C", "C", "C", "C", "C", "C", "C", "C", "C", "C", "C", "C", "C", "C", "C", "C", "C", "C", "C", "C", "C", "C", "C", "C", "C", "C", "C", "C", "C", "C", "C", "C", "C", "C", "C", "C", "C", "C", "C", "C", "C", "Rh", "Nb", "Nb", "Nb", "Rh", "Nb", "Nb", "Nb", "Rh", "Nb", "Nb", "Nb", "Rh", "Nb", "Nb", "Nb", "Rh", "Nb", "Nb", "Nb", "Rh", "Nb", "Nb", "Nb", "Rh", "Nb", "Nb", "Nb"], "cartesian_positions_angstrom": [[1.098, 3.089, -12.446], [3.935, 2.546, -12.042], [6.818, 0.943, -11.908], [0.131, 5.82, -11.778], [-2.999, 5.252, -11.066], [-0.917, 3.382, -10.449], [2.19, 4.506, -10.348], [2.2, 1.241, -10.299], [5.019, 1.233, -10.122], [-1.23, 5.466, -10.068], [-1.246, 5.155, -8.545], [3.786, 5.093, -8.539], [2.504, 2.912, -8.51], [0.014, 2.913, -8.481], [5.049, 2.876, -8.474], [1.26, 5.097, -8.443], [1.246, 0.732, -8.428], [6.27, 0.742, -8.416], [3.781, 0.739, -8.413], [3.783, 3.631, -8.063], [-1.249, 3.64, -8.028], [-2.527, 5.826, -8.009], [-0.009, 1.463, -8.005], [2.519, 5.822, -8.016], [1.257, 3.639, -7.986], [0.016, 5.825, -7.992], [2.508, 1.474, -7.974], [5.04, 1.459, -7.907], [-2.521, 5.807, -6.434], [3.783, 3.639, -6.444], [-1.258, 3.648, -6.433], [-0.008, 1.467, -6.412], [1.27, 3.64, -6.419], [2.531, 5.819, -6.422], [0.003, 5.813, -6.423], [2.517, 1.466, -6.402], [5.037, 1.462, -6.373], [5.036, 4.361, -5.918], [2.519, -0.0, -5.922], [-3.774, 6.548, -5.919], [2.53, 4.366, -5.921], [0.004, 4.364, -5.917], [3.776, 2.195, -5.907], [1.255, 2.19, -5.907], [1.263, 6.541, -5.91], [-1.258, 2.193, -5.901], [5.036, 4.362, -4.365], [2.521, 0.004, -4.376], [7.554, 0.005, -4.373], [3.772, 2.19, -4.365], [2.527, 4.365, -4.368], [-0.002, 4.37, -4.37], [1.257, 6.537, -4.37], [1.258, 2.18, -4.362], [-1.252, 2.188, -4.358], [5.037, 2.91, -3.854], [3.781, 5.096, -3.857], [6.293, 0.726, -3.859], [0.004, 2.919, -3.853], [-1.26, 5.095, -3.856], [1.263, 0.723, -3.857], [2.515, 2.914, -3.851], [1.264, 5.086, -3.855], [3.778, 0.732, -3.856], [5.036, 2.907, -2.313], [3.777, 5.088, -2.313], [6.294, 0.727, -2.313], [0.0, 2.907, -2.313], [-1.259, 5.088, -2.313], [1.259, 0.727, -2.313], [2.518, 2.907, -2.313], [1.259, 5.088, -2.313], [3.777, 0.727, -2.313], [-1.259, 3.634, -1.799], [-2.518, 5.814, -1.799], [0.0, 1.454, -1.799], [1.259, 3.634, -1.799], [0.0, 5.814, -1.799], [2.518, 1.454, -1.799], [3.777, 3.634, -1.799], [2.518, 5.814, -1.799], [5.036, 1.454, -1.799], [-1.259, 3.634, -0.257], [-2.518, 5.814, -0.257], [0.0, 1.454, -0.257], [1.259, 3.634, -0.257], [0.0, 5.814, -0.257], [2.518, 1.454, -0.257], [3.777, 3.634, -0.257], [2.518, 5.814, -0.257], [5.036, 1.454, -0.257], [0.0, 4.361, 0.257], [-1.259, 6.541, 0.257], [1.259, 2.18, 0.257], [2.518, 4.361, 0.257], [1.259, 6.541, 0.257], [3.777, 2.18, 0.257], [5.036, 4.361, 0.257], [0.0, 0.0, 0.257], [-1.259, 2.18, 0.257], [0.0, 4.361, 1.799], [-1.259, 6.541, 1.799], [1.259, 2.18, 1.799], [2.518, 4.361, 1.799], [1.259, 6.541, 1.799], [3.777, 2.18, 1.799], [5.036, 4.361, 1.799], [0.0, 0.0, 1.799], [-1.259, 2.18, 1.799], [1.259, 5.088, 2.313], [3.777, 0.727, 2.313], [2.518, 2.907, 2.313], [3.777, 5.088, 2.313], [6.294, 0.727, 2.313], [5.036, 2.907, 2.313], [-1.259, 5.088, 2.313], [1.259, 0.727, 2.313], [0.0, 2.907, 2.313], [1.262, 5.09, 3.853], [3.78, 0.723, 3.849], [2.52, 2.906, 3.852], [3.78, 5.085, 3.858], [6.292, 0.723, 3.859], [5.038, 2.906, 3.856], [-1.263, 5.087, 3.851], [1.259, 0.722, 3.854], [0.0, 2.904, 3.856], [-1.258, 3.64, 4.362], [5.028, 1.454, 4.366], [3.778, 3.63, 4.364], [2.52, 5.809, 4.364], [2.52, 1.451, 4.37], [-2.517, 5.81, 4.376], [1.262, 3.634, 4.359], [0.003, 1.448, 4.36], [-0.002, 5.812, 4.359], [-1.26, 3.635, 5.902], [2.516, 1.446, 5.919], [0.008, 1.446, 5.9], [5.029, 1.454, 5.906], [3.781, 3.628, 5.917], [1.264, 3.628, 5.911], [0.0, 5.816, 5.898], [2.518, 5.81, 5.909], [-2.514, 5.803, 5.924], [-1.256, 2.179, 6.366], [-0.001, 4.367, 6.4], [5.035, 0.001, 6.414], [1.265, 2.175, 6.422], [3.776, 6.527, 6.409], [-1.257, 6.529, 6.407], [3.766, 2.181, 6.429], [2.528, 4.355, 6.43], [5.038, 4.351, 6.436], [6.286, 2.178, 7.902], [2.519, -0.001, 7.969], [-0.006, 4.368, 7.974], [1.255, 2.166, 7.991], [5.034, 0.013, 8.005], [2.525, 4.377, 8.003], [7.548, -0.003, 8.004], [3.769, 2.168, 8.025], [5.048, 4.352, 8.058], [-0.008, 2.897, 8.405], [6.299, 0.752, 8.406], [1.266, 5.096, 8.418], [1.258, 0.717, 8.428], [3.763, 0.71, 8.475], [5.055, 2.878, 8.465], [-1.243, 5.099, 8.501], [3.78, 5.08, 8.527], [2.462, 2.932, 8.543], [2.162, 3.058, 10.071], [-1.056, 2.062, 10.124], [0.344, 4.511, 10.29], [-2.516, 6.16, 10.347], [3.808, 1.745, 10.445], [3.22, 4.473, 11.094], [1.171, 2.046, 11.779], [5.84, 0.38, 11.916], [-1.66, 3.672, 12.04], [-0.712, 6.402, 12.44], [3.932, 2.625, 13.307], [1.146, 4.214, 13.302], [3.962, 5.894, 13.334], [-0.763, 2.047, 14.027], [2.095, 1.489, 14.698], [-1.666, 4.823, 14.729], [1.107, 6.415, 14.744], [3.035, 4.244, 15.446], [0.196, 0.436, 16.156], [4.943, 2.056, 16.149], [0.197, 3.674, 16.162], [-0.742, 6.423, 16.863], [2.115, 5.858, 17.612], [2.115, 2.633, 17.57], [4.881, 4.247, 17.586], [-0.717, 2.07, 18.283], [0.212, 4.835, 19.002], [-2.635, 6.446, 18.987], [4.001, 1.5, 19.007]]}, "structure_relaxed_in_r2scan": {"lattice_angstrom": [[7.553, 0.0, 0.0], [-3.777, 6.541, 0.0], [2.033, 1.172, 32.311]], "species": ["Rh", "Nb", "Nb", "Nb", "Rh", "Nb", "Nb", "Nb", "Rh", "C", "C", "C", "C", "C", "C", "C", "C", "C", "C", "C", "C", "C", "C", "C", "C", "C", "C", "C", "C", "C", "C", "C", "C", "C", "C", "C", "C", "C", "C", "C", "C", "C", "C", "C", "C", "C", "C", "C", "C", "C", "C", "C", "C", "C", "C", "C", "C", "C", "C", "C", "C", "C", "C", "C", "C", "C", "C", "C", "C", "C", "C", "C", "C", "C", "C", "C", "C", "C", "C", "C", "C", "C", "C", "C", "C", "C", "C", "C", "C", "C", "C", "C", "C", "C", "C", "C", "C", "C", "C", "C", "C", "C", "C", "C", "C", "C", "C", "C", "C", "C", "C", "C", "C", "C", "C", "C", "C", "C", "C", "C", "C", "C", "C", "C", "C", "C", "C", "C", "C", "C", "C", "C", "C", "C", "C", "C", "C", "C", "C", "C", "C", "C", "C", "C", "C", "C", "C", "C", "C", "C", "C", "C", "C", "C", "C", "C", "C", "C", "C", "C", "C", "C", "C", "C", "C", "C", "C", "C", "C", "C", "C", "C", "C", "Rh", "Nb", "Nb", "Nb", "Rh", "Nb", "Nb", "Nb", "Rh", "Nb", "Nb", "Nb", "Rh", "Nb", "Nb", "Nb", "Rh", "Nb", "Nb", "Nb", "Rh", "Nb", "Nb", "Nb", "Rh", "Nb", "Nb", "Nb"], "cartesian_positions_angstrom": [[1.104, 3.057, -12.555], [3.872, 2.454, -12.056], [6.864, 0.917, -11.912], [0.134, 5.7, -11.749], [-2.956, 5.193, -11.122], [-0.948, 3.27, -10.457], [2.231, 4.507, -10.374], [2.252, 1.18, -10.298], [5.07, 1.153, -10.181], [-1.204, 5.415, -10.07], [-1.251, 5.147, -8.534], [3.778, 5.086, -8.526], [2.512, 2.902, -8.516], [0.009, 2.918, -8.47], [5.044, 2.87, -8.463], [1.263, 5.084, -8.463], [1.238, 0.727, -8.443], [6.27, 0.734, -8.425], [3.786, 0.726, -8.424], [3.788, 3.626, -8.063], [-1.263, 3.638, -8.022], [-2.534, 5.82, -8.015], [-0.013, 1.462, -8.016], [2.516, 5.814, -8.007], [1.259, 3.631, -7.992], [0.018, 5.82, -7.992], [2.51, 1.459, -7.974], [5.039, 1.45, -7.9], [-2.522, 5.808, -6.441], [3.774, 3.626, -6.441], [-1.256, 3.642, -6.431], [-0.005, 1.456, -6.425], [1.263, 3.625, -6.421], [2.527, 5.81, -6.42], [-0.002, 5.809, -6.427], [2.514, 1.453, -6.409], [5.027, 1.451, -6.374], [5.031, 4.357, -5.937], [2.513, -0.005, -5.919], [-3.776, 6.542, -5.92], [2.519, 4.356, -5.921], [0.005, 4.359, -5.918], [3.772, 2.182, -5.903], [1.255, 2.177, -5.909], [1.26, 6.53, -5.908], [-1.261, 2.183, -5.913], [5.038, 4.361, -4.38], [2.515, -0.002, -4.369], [7.553, -0.003, -4.371], [3.776, 2.181, -4.359], [2.519, 4.362, -4.368], [-0.0, 4.358, -4.369], [1.263, 6.538, -4.366], [1.259, 2.182, -4.361], [-1.26, 2.186, -4.369], [5.035, 2.914, -3.854], [3.78, 5.085, -3.859], [6.297, 0.729, -3.857], [-0.004, 2.907, -3.853], [-1.259, 5.086, -3.858], [1.256, 0.725, -3.858], [2.52, 2.909, -3.853], [1.257, 5.088, -3.855], [3.776, 0.721, -3.856], [5.036, 2.907, -2.313], [3.777, 5.088, -2.313], [6.294, 0.727, -2.313], [0.0, 2.907, -2.313], [-1.259, 5.088, -2.313], [1.259, 0.727, -2.313], [2.518, 2.907, -2.313], [1.259, 5.088, -2.313], [3.777, 0.727, -2.313], [-1.259, 3.634, -1.799], [-2.518, 5.814, -1.799], [0.0, 1.454, -1.799], [1.259, 3.634, -1.799], [0.0, 5.814, -1.799], [2.518, 1.454, -1.799], [3.777, 3.634, -1.799], [2.518, 5.814, -1.799], [5.036, 1.454, -1.799], [-1.259, 3.634, -0.257], [-2.518, 5.814, -0.257], [0.0, 1.454, -0.257], [1.259, 3.634, -0.257], [0.0, 5.814, -0.257], [2.518, 1.454, -0.257], [3.777, 3.634, -0.257], [2.518, 5.814, -0.257], [5.036, 1.454, -0.257], [0.0, 4.361, 0.257], [-1.259, 6.541, 0.257], [1.259, 2.18, 0.257], [2.518, 4.361, 0.257], [1.259, 6.541, 0.257], [3.777, 2.18, 0.257], [5.036, 4.361, 0.257], [0.0, 0.0, 0.257], [-1.259, 2.18, 0.257], [0.0, 4.361, 1.799], [-1.259, 6.541, 1.799], [1.259, 2.18, 1.799], [2.518, 4.361, 1.799], [1.259, 6.541, 1.799], [3.777, 2.18, 1.799], [5.036, 4.361, 1.799], [0.0, 0.0, 1.799], [-1.259, 2.18, 1.799], [1.259, 5.088, 2.313], [3.777, 0.727, 2.313], [2.518, 2.907, 2.313], [3.777, 5.088, 2.313], [6.294, 0.727, 2.313], [5.036, 2.907, 2.313], [-1.259, 5.088, 2.313], [1.259, 0.727, 2.313], [0.0, 2.907, 2.313], [1.26, 5.085, 3.855], [3.776, 0.728, 3.852], [2.52, 2.908, 3.858], [3.776, 5.086, 3.86], [6.293, 0.726, 3.857], [5.033, 2.907, 3.855], [-1.259, 5.088, 3.855], [1.26, 0.722, 3.855], [0.001, 2.908, 3.856], [-1.26, 3.638, 4.361], [5.029, 1.453, 4.366], [3.778, 3.633, 4.372], [2.515, 5.813, 4.367], [2.517, 1.454, 4.368], [-2.518, 5.81, 4.372], [1.261, 3.632, 4.373], [0.004, 1.451, 4.362], [0.002, 5.815, 4.363], [-1.26, 3.641, 5.905], [2.518, 1.454, 5.918], [0.002, 1.448, 5.904], [5.031, 1.457, 5.909], [3.776, 3.637, 5.927], [1.265, 3.633, 5.924], [-0.001, 5.819, 5.91], [2.518, 5.818, 5.915], [-2.517, 5.807, 5.926], [-1.258, 2.188, 6.372], [0.0, 4.366, 6.405], [5.034, 0.006, 6.421], [1.26, 2.176, 6.425], [3.774, 6.534, 6.419], [-1.258, 6.539, 6.418], [3.771, 2.186, 6.43], [2.524, 4.368, 6.437], [5.035, 4.354, 6.439], [6.294, 2.18, 7.897], [2.515, 0.0, 7.988], [-0.001, 4.37, 7.97], [1.244, 2.17, 7.994], [5.031, 0.018, 8.015], [2.514, 4.381, 8.012], [7.55, -0.002, 8.004], [3.77, 2.187, 8.02], [5.039, 4.346, 8.06], [-0.006, 2.902, 8.427], [6.298, 0.755, 8.418], [1.262, 5.11, 8.442], [1.252, 0.723, 8.459], [3.757, 0.724, 8.467], [5.061, 2.88, 8.461], [-1.251, 5.093, 8.514], [3.776, 5.083, 8.523], [2.462, 2.937, 8.535], [2.221, 3.02, 10.073], [-1.024, 1.986, 10.176], [0.364, 4.454, 10.302], [-2.487, 6.121, 10.362], [3.925, 1.711, 10.463], [3.27, 4.446, 11.119], [1.292, 2.009, 11.746], [5.863, 0.342, 11.93], [-1.56, 3.707, 12.044], [-0.678, 6.404, 12.562], [4.006, 2.644, 13.301], [1.222, 4.231, 13.288], [4.052, 5.9, 13.332], [-0.678, 2.067, 14.03], [2.158, 1.485, 14.708], [-1.626, 4.815, 14.779], [1.195, 6.415, 14.732], [3.08, 4.225, 15.428], [0.264, 0.418, 16.167], [5.004, 2.048, 16.137], [0.278, 3.7, 16.169], [-0.668, 6.432, 16.88], [2.169, 5.864, 17.597], [2.156, 2.621, 17.558], [4.958, 4.242, 17.568], [-0.686, 2.052, 18.273], [0.288, 4.812, 19.014], [-2.562, 6.447, 18.963], [4.042, 1.491, 19.04]]}}, {"contact_face": "(111)", "contact_strains_percent": [3.8, 3.8], "area_angstrom2": 49.4, "formula": "C182Nb26Rh9", "electron_barrier_eV": 4.11, "hole_barrier_eV": 1.19, "interface_energy_J_per_m2": 3.55, "rough_electron_barriers_at_the_semiconductors_upper_and_lower_faces_from_the_field_in_its_middle_eV": [4.04, 4.17], "k_mesh": [4, 4, 1], "largest_force_eV_per_angstrom": 0.277, "relaxation_settled": true, "thickest_mixed_layer_angstrom": 0.0, "contact_atoms": 35, "contact_atoms_over_3.6_angstrom_from_the_semiconductors": 19, "structure_from_the_learned_potential": {"lattice_angstrom": [[7.553, 0.0, 0.0], [-3.777, 6.541, 0.0], [-0.874, 0.054, 33.518]], "species": ["Nb", "Nb", "Nb", "Rh", "Nb", "Rh", "Nb", "Nb", "Nb", "Nb", "C", "C", "C", "C", "C", "C", "C", "C", "C", "C", "C", "C", "C", "C", "C", "C", "C", "C", "C", "C", "C", "C", "C", "C", "C", "C", "C", "C", "C", "C", "C", "C", "C", "C", "C", "C", "C", "C", "C", "C", "C", "C", "C", "C", "C", "C", "C", "C", "C", "C", "C", "C", "C", "C", "C", "C", "C", "C", "C", "C", "C", "C", "C", "C", "C", "C", "C", "C", "C", "C", "C", "C", "C", "C", "C", "C", "C", "C", "C", "C", "C", "C", "C", "C", "C", "C", "C", "C", "C", "C", "C", "C", "C", "C", "C", "C", "C", "C", "C", "C", "C", "C", "C", "C", "C", "C", "C", "C", "C", "C", "C", "C", "C", "C", "C", "C", "C", "C", "C", "C", "C", "C", "C", "C", "C", "C", "C", "C", "C", "C", "C", "C", "C", "C", "C", "C", "C", "C", "C", "C", "C", "C", "C", "C", "C", "C", "C", "C", "C", "C", "C", "C", "C", "C", "C", "C", "C", "C", "C", "C", "C", "C", "C", "C", "C", "C", "C", "C", "C", "C", "C", "C", "C", "C", "C", "C", "C", "C", "C", "C", "C", "C", "Rh", "Nb", "Nb", "Nb", "Rh", "Nb", "Nb", "Nb", "Rh", "Nb", "Nb", "Nb", "Rh", "Nb", "Nb", "Nb", "Rh", "Nb", "Nb", "Nb", "Rh", "Nb", "Nb", "Nb", "Rh"], "cartesian_positions_angstrom": [[3.246, 2.405, -12.753], [-0.118, 5.739, -12.646], [0.661, 0.346, -12.546], [-1.479, 2.866, -11.79], [3.803, 4.414, -10.642], [-1.484, 5.404, -10.596], [5.163, 0.232, -10.528], [1.062, 3.863, -10.484], [2.753, 1.446, -10.269], [-0.039, 1.381, -10.199], [4.848, 2.554, -10.094], [5.028, 2.868, -8.531], [0.01, 2.913, -8.483], [1.258, 5.106, -8.497], [-1.246, 5.095, -8.502], [2.513, 2.93, -8.493], [3.785, 5.094, -8.48], [1.279, 0.732, -8.456], [3.812, 0.71, -8.437], [6.283, 0.706, -8.432], [-1.263, 3.63, -8.049], [1.264, 3.644, -8.005], [-2.503, 5.807, -7.998], [3.78, 3.641, -7.997], [0.002, 5.81, -7.978], [2.528, 5.805, -7.972], [2.527, 1.455, -7.972], [0.016, 1.455, -7.95], [5.046, 1.445, -7.931], [-1.261, 3.637, -6.45], [3.783, 3.631, -6.427], [-2.515, 5.819, -6.429], [0.001, 5.809, -6.42], [1.256, 3.64, -6.425], [2.522, 5.809, -6.412], [2.526, 1.462, -6.412], [0.0, 1.45, -6.404], [5.035, 1.455, -6.398], [-2.514, 4.361, -5.923], [0.0, 4.356, -5.92], [1.262, 2.184, -5.914], [2.517, 4.352, -5.915], [3.784, 6.538, -5.907], [-1.257, 6.542, -5.92], [-1.259, 2.19, -5.909], [3.775, 2.183, -5.902], [1.26, 6.538, -5.903], [-2.523, 4.356, -4.365], [2.514, 0.003, -4.374], [2.517, 4.365, -4.364], [1.257, 2.18, -4.366], [-0.012, 4.36, -4.365], [5.029, -0.01, -4.367], [3.767, 2.184, -4.362], [-0.002, -0.001, -4.371], [-1.253, 2.188, -4.364], [5.031, 2.902, -3.859], [3.78, 5.092, -3.847], [6.29, 0.726, -3.865], [0.001, 2.908, -3.85], [-1.272, 5.093, -3.857], [1.255, 0.72, -3.849], [2.514, 2.911, -3.845], [1.252, 5.086, -3.851], [3.773, 0.727, -3.863], [5.036, 2.907, -2.313], [3.777, 5.088, -2.313], [6.294, 0.727, -2.313], [0.0, 2.907, -2.313], [-1.259, 5.088, -2.313], [1.259, 0.727, -2.313], [2.518, 2.907, -2.313], [1.259, 5.088, -2.313], [3.777, 0.727, -2.313], [-1.259, 3.634, -1.799], [-2.518, 5.814, -1.799], [0.0, 1.454, -1.799], [1.259, 3.634, -1.799], [0.0, 5.814, -1.799], [2.518, 1.454, -1.799], [3.777, 3.634, -1.799], [2.518, 5.814, -1.799], [5.036, 1.454, -1.799], [-1.259, 3.634, -0.257], [-2.518, 5.814, -0.257], [0.0, 1.454, -0.257], [1.259, 3.634, -0.257], [0.0, 5.814, -0.257], [2.518, 1.454, -0.257], [3.777, 3.634, -0.257], [2.518, 5.814, -0.257], [5.036, 1.454, -0.257], [0.0, 4.361, 0.257], [-1.259, 6.541, 0.257], [1.259, 2.18, 0.257], [2.518, 4.361, 0.257], [1.259, 6.541, 0.257], [3.777, 2.18, 0.257], [5.036, 4.361, 0.257], [0.0, 0.0, 0.257], [-1.259, 2.18, 0.257], [0.0, 4.361, 1.799], [-1.259, 6.541, 1.799], [1.259, 2.18, 1.799], [2.518, 4.361, 1.799], [1.259, 6.541, 1.799], [3.777, 2.18, 1.799], [5.036, 4.361, 1.799], [0.0, 0.0, 1.799], [-1.259, 2.18, 1.799], [1.259, 5.088, 2.313], [3.777, 0.727, 2.313], [2.518, 2.907, 2.313], [3.777, 5.088, 2.313], [6.294, 0.727, 2.313], [5.036, 2.907, 2.313], [-1.259, 5.088, 2.313], [1.259, 0.727, 2.313], [0.0, 2.907, 2.313], [1.259, 5.094, 3.854], [3.781, 0.727, 3.854], [2.513, 2.908, 3.854], [3.779, 5.094, 3.85], [6.293, 0.726, 3.847], [5.036, 2.91, 3.851], [-1.26, 5.091, 3.853], [1.254, 0.731, 3.851], [0.001, 2.907, 3.85], [2.52, 5.816, 4.364], [-0.006, 1.455, 4.366], [3.776, 3.638, 4.365], [5.04, 1.457, 4.366], [-0.002, 5.815, 4.363], [-1.256, 3.636, 4.364], [-2.517, 5.818, 4.366], [2.519, 1.452, 4.364], [1.255, 3.639, 4.363], [2.515, 5.816, 5.905], [3.776, 3.634, 5.906], [-0.004, 1.456, 5.909], [-1.262, 3.636, 5.907], [-0.002, 5.814, 5.904], [5.038, 1.459, 5.908], [-2.523, 5.816, 5.909], [1.255, 3.638, 5.904], [2.517, 1.456, 5.91], [2.52, 4.359, 6.413], [5.034, 0.005, 6.412], [-3.783, 6.544, 6.423], [3.78, 2.183, 6.421], [2.516, -0.001, 6.42], [-0.005, 4.36, 6.419], [1.253, 2.186, 6.42], [-1.257, 2.186, 6.425], [5.032, 4.358, 6.422], [1.257, 6.545, 7.952], [2.523, 4.361, 7.958], [-1.264, 6.547, 7.966], [3.776, 6.541, 7.969], [3.78, 2.174, 7.968], [-0.007, 4.364, 7.967], [1.25, 2.188, 7.969], [5.035, 4.355, 7.971], [-1.258, 2.185, 7.974], [1.26, 5.088, 8.44], [2.518, 2.903, 8.455], [1.254, 0.735, 8.47], [3.78, 0.721, 8.482], [6.289, 0.729, 8.471], [3.783, 5.082, 8.482], [-1.268, 5.091, 8.467], [5.038, 2.903, 8.49], [-0.008, 2.923, 8.494], [1.258, 5.09, 9.987], [1.25, 0.738, 10.03], [3.773, 0.721, 10.043], [2.519, 2.91, 10.027], [6.29, 0.74, 10.048], [3.774, 5.076, 10.071], [-1.277, 5.079, 10.058], [5.024, 2.918, 10.067], [-0.013, 2.926, 10.112], [2.522, 5.814, 10.489], [-0.003, 5.802, 10.503], [0.005, 1.472, 10.505], [2.511, 1.439, 10.5], [3.762, 3.618, 10.519], [1.274, 3.65, 10.506], [-2.536, 5.836, 10.538], [5.017, 1.458, 10.594], [-1.283, 3.651, 10.575], [4.897, 1.452, 12.121], [1.487, 4.995, 12.239], [-1.368, 5.409, 12.394], [-0.521, 0.673, 12.47], [2.898, 2.556, 12.35], [5.595, 3.05, 13.204], [4.357, 0.324, 13.88], [0.734, 3.35, 14.04], [3.448, 5.086, 14.056], [1.61, 0.657, 14.486], [3.563, 2.889, 15.361], [-1.154, 4.51, 15.431], [6.332, 1.261, 15.39], [1.648, 5.078, 16.094], [3.526, 0.728, 16.821], [-3.04, 5.653, 16.782], [0.714, 2.313, 16.814], [5.442, 2.91, 17.529], [-0.204, 5.048, 18.214], [2.602, 6.714, 18.248], [2.596, 3.491, 18.237], [1.678, 0.74, 18.85], [-0.293, 2.899, 19.76], [4.566, 1.334, 19.686], [4.538, 4.542, 19.685], [1.6, 5.126, 20.482]]}, "structure_relaxed_in_r2scan": {"lattice_angstrom": [[7.553, 0.0, 0.0], [-3.777, 6.541, 0.0], [-0.777, 0.045, 33.488]], "species": ["Nb", "Nb", "Nb", "Rh", "Nb", "Rh", "Nb", "Nb", "Nb", "Nb", "C", "C", "C", "C", "C", "C", "C", "C", "C", "C", "C", "C", "C", "C", "C", "C", "C", "C", "C", "C", "C", "C", "C", "C", "C", "C", "C", "C", "C", "C", "C", "C", "C", "C", "C", "C", "C", "C", "C", "C", "C", "C", "C", "C", "C", "C", "C", "C", "C", "C", "C", "C", "C", "C", "C", "C", "C", "C", "C", "C", "C", "C", "C", "C", "C", "C", "C", "C", "C", "C", "C", "C", "C", "C", "C", "C", "C", "C", "C", "C", "C", "C", "C", "C", "C", "C", "C", "C", "C", "C", "C", "C", "C", "C", "C", "C", "C", "C", "C", "C", "C", "C", "C", "C", "C", "C", "C", "C", "C", "C", "C", "C", "C", "C", "C", "C", "C", "C", "C", "C", "C", "C", "C", "C", "C", "C", "C", "C", "C", "C", "C", "C", "C", "C", "C", "C", "C", "C", "C", "C", "C", "C", "C", "C", "C", "C", "C", "C", "C", "C", "C", "C", "C", "C", "C", "C", "C", "C", "C", "C", "C", "C", "C", "C", "C", "C", "C", "C", "C", "C", "C", "C", "C", "C", "C", "C", "C", "C", "C", "C", "C", "C", "Rh", "Nb", "Nb", "Nb", "Rh", "Nb", "Nb", "Nb", "Rh", "Nb", "Nb", "Nb", "Rh", "Nb", "Nb", "Nb", "Rh", "Nb", "Nb", "Nb", "Rh", "Nb", "Nb", "Nb", "Rh"], "cartesian_positions_angstrom": [[3.154, 2.418, -12.752], [-0.164, 5.752, -12.608], [0.615, 0.432, -12.484], [-1.491, 2.907, -11.87], [3.764, 4.346, -10.61], [-1.538, 5.363, -10.614], [5.1, 0.187, -10.453], [1.046, 3.808, -10.587], [2.734, 1.431, -10.299], [-0.179, 1.484, -10.206], [4.898, 2.488, -10.1], [5.029, 2.854, -8.529], [0.014, 2.923, -8.49], [1.254, 5.115, -8.514], [-1.256, 5.098, -8.502], [2.515, 2.946, -8.512], [3.779, 5.102, -8.488], [1.273, 0.74, -8.478], [3.808, 0.706, -8.439], [6.279, 0.706, -8.424], [-1.262, 3.629, -8.054], [1.265, 3.658, -8.006], [-2.515, 5.818, -8.013], [3.779, 3.642, -8.006], [-0.005, 5.805, -7.978], [2.524, 5.803, -7.977], [2.525, 1.466, -7.982], [0.019, 1.463, -7.953], [5.042, 1.44, -7.924], [-1.263, 3.633, -6.451], [3.785, 3.628, -6.434], [-2.516, 5.82, -6.433], [-0.005, 5.805, -6.421], [1.264, 3.644, -6.433], [2.515, 5.811, -6.418], [2.528, 1.465, -6.418], [0.007, 1.457, -6.409], [5.039, 1.454, -6.399], [-2.516, 4.361, -5.929], [-0.0, 4.356, -5.921], [1.266, 2.189, -5.914], [2.524, 4.363, -5.919], [3.779, 6.541, -5.914], [-1.26, 6.544, -5.917], [-1.256, 2.186, -5.911], [3.785, 2.184, -5.902], [1.255, 6.536, -5.901], [-2.512, 4.363, -4.374], [2.524, 0.006, -4.369], [2.523, 4.361, -4.372], [1.265, 2.182, -4.367], [0.001, 4.359, -4.371], [5.04, -0.001, -4.363], [3.778, 2.185, -4.363], [0.005, 0.002, -4.369], [-1.253, 2.189, -4.368], [5.038, 2.91, -3.855], [3.782, 5.089, -3.857], [6.3, 0.732, -3.856], [0.007, 2.909, -3.854], [-1.255, 5.092, -3.858], [1.264, 0.728, -3.856], [2.522, 2.911, -3.852], [1.263, 5.087, -3.856], [3.784, 0.731, -3.854], [5.036, 2.907, -2.313], [3.777, 5.088, -2.313], [6.294, 0.727, -2.313], [0.0, 2.907, -2.313], [-1.259, 5.088, -2.313], [1.259, 0.727, -2.313], [2.518, 2.907, -2.313], [1.259, 5.088, -2.313], [3.777, 0.727, -2.313], [-1.259, 3.634, -1.799], [-2.518, 5.814, -1.799], [0.0, 1.454, -1.799], [1.259, 3.634, -1.799], [0.0, 5.814, -1.799], [2.518, 1.454, -1.799], [3.777, 3.634, -1.799], [2.518, 5.814, -1.799], [5.036, 1.454, -1.799], [-1.259, 3.634, -0.257], [-2.518, 5.814, -0.257], [0.0, 1.454, -0.257], [1.259, 3.634, -0.257], [0.0, 5.814, -0.257], [2.518, 1.454, -0.257], [3.777, 3.634, -0.257], [2.518, 5.814, -0.257], [5.036, 1.454, -0.257], [0.0, 4.361, 0.257], [-1.259, 6.541, 0.257], [1.259, 2.18, 0.257], [2.518, 4.361, 0.257], [1.259, 6.541, 0.257], [3.777, 2.18, 0.257], [5.036, 4.361, 0.257], [0.0, 0.0, 0.257], [-1.259, 2.18, 0.257], [0.0, 4.361, 1.799], [-1.259, 6.541, 1.799], [1.259, 2.18, 1.799], [2.518, 4.361, 1.799], [1.259, 6.541, 1.799], [3.777, 2.18, 1.799], [5.036, 4.361, 1.799], [0.0, 0.0, 1.799], [-1.259, 2.18, 1.799], [1.259, 5.088, 2.313], [3.777, 0.727, 2.313], [2.518, 2.907, 2.313], [3.777, 5.088, 2.313], [6.294, 0.727, 2.313], [5.036, 2.907, 2.313], [-1.259, 5.088, 2.313], [1.259, 0.727, 2.313], [0.0, 2.907, 2.313], [1.259, 5.087, 3.855], [3.776, 0.724, 3.855], [2.518, 2.906, 3.856], [3.776, 5.091, 3.854], [6.294, 0.728, 3.854], [5.035, 2.906, 3.853], [-1.26, 5.088, 3.854], [1.258, 0.729, 3.855], [-0.003, 2.906, 3.855], [2.517, 5.817, 4.369], [-0.001, 1.452, 4.371], [3.778, 3.635, 4.367], [5.034, 1.454, 4.367], [-0.0, 5.812, 4.368], [-1.262, 3.634, 4.369], [-2.518, 5.816, 4.369], [2.518, 1.453, 4.37], [1.257, 3.632, 4.368], [2.521, 5.818, 5.91], [3.78, 3.636, 5.91], [-0.001, 1.455, 5.914], [-1.258, 3.635, 5.913], [0.0, 5.818, 5.91], [5.035, 1.456, 5.909], [-2.515, 5.815, 5.913], [1.256, 3.637, 5.912], [2.515, 1.458, 5.914], [2.521, 4.362, 6.419], [5.038, 0.005, 6.417], [-3.774, 6.541, 6.425], [3.778, 2.183, 6.424], [2.519, 0.002, 6.422], [-0.005, 4.365, 6.422], [1.254, 2.186, 6.427], [-1.259, 2.182, 6.425], [5.038, 4.362, 6.428], [1.261, 6.547, 7.956], [2.518, 4.362, 7.962], [-1.259, 6.547, 7.969], [3.777, 6.542, 7.974], [3.782, 2.182, 7.971], [-0.004, 4.365, 7.969], [1.254, 2.186, 7.975], [5.034, 4.362, 7.98], [-1.259, 2.188, 7.978], [1.258, 5.094, 8.449], [2.518, 2.906, 8.46], [1.257, 0.73, 8.473], [3.783, 0.726, 8.473], [6.292, 0.73, 8.469], [3.775, 5.085, 8.484], [-1.263, 5.096, 8.471], [5.039, 2.91, 8.489], [-0.006, 2.921, 8.49], [1.263, 5.088, 9.988], [1.252, 0.738, 10.038], [3.777, 0.716, 10.039], [2.517, 2.904, 10.023], [6.298, 0.737, 10.039], [3.77, 5.074, 10.08], [-1.274, 5.087, 10.062], [5.025, 2.916, 10.062], [-0.008, 2.932, 10.111], [2.521, 5.81, 10.502], [0.012, 5.804, 10.512], [0.008, 1.479, 10.502], [2.516, 1.431, 10.501], [3.767, 3.616, 10.525], [1.274, 3.65, 10.516], [-2.55, 5.839, 10.549], [5.022, 1.462, 10.571], [-1.285, 3.649, 10.562], [4.895, 1.49, 12.12], [1.476, 4.958, 12.297], [-1.352, 5.457, 12.412], [-0.566, 0.673, 12.428], [2.884, 2.55, 12.351], [5.614, 3.132, 13.159], [4.377, 0.366, 13.876], [0.742, 3.333, 14.031], [3.457, 5.134, 14.002], [1.616, 0.668, 14.559], [3.607, 2.935, 15.34], [-1.134, 4.566, 15.393], [6.367, 1.338, 15.344], [1.688, 5.114, 16.083], [3.548, 0.753, 16.774], [-3.03, 5.643, 16.787], [0.742, 2.349, 16.802], [5.432, 2.93, 17.497], [-0.198, 5.078, 18.174], [2.645, 6.744, 18.223], [2.605, 3.522, 18.22], [1.707, 0.751, 18.849], [-0.289, 2.902, 19.67], [4.574, 1.36, 19.629], [4.499, 4.623, 19.696], [1.62, 5.146, 20.423]]}}], "notes_on_the_results": {"notes": ["the search could add or remove atoms at the chemical potentials given, as if from a reservoir, and the interface energy includes what that gained; had the two crystals been their only source, with pure elements left over, the same cells would give 3.57 J/m², or less if those elements reacted in turn"]}, "run_times": ["structure search with the learned potential PET-MAD, 2 runs (201 to 217 atoms): 910 to 1,065 s each on 16 vCPUs (AMD EPYC, Intel Xeon).", "r²SCAN relaxation in our DFT code, 2 runs (201 to 217 atoms): 375 to 534 s each on 16 vCPUs (AMD EPYC).", "r²SCAN single point in our DFT code (201 atoms): 534 s on 16 vCPUs (Intel Xeon).", "r²SCAN single point in our DFT code (217 atoms): 160 s on 16 vCPUs (Intel Xeon)."]}